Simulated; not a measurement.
{"formula": "Mg3Ni6Si5", "space_group": "Pmmn", "property": "relaxed structure and formation energy", "method": {"name": "r²SCAN", "program": "dft", "known_error": "On alloys and other crystals with few anions or none in our tests, it missed measured formation enthalpies by 0.05 eV per atom and volumes by 1.5% on average. Its competing phases and elements may have used any of our builds. Put on one zero, their energies agreed within 0.13 meV per atom in nine of ten, but about one magnetic run in fifty ended in another state."}, "notes": ["A learned potential took the relaxation's first steps, and DFT finished it. No distortion of lower symmetry was looked for, except any that an order of spins or orbitals brings, so the crystal may be unstable against one.", "The hull is built from a list of measured and predicted phases of these elements, in the same method. Most of those were relaxed by a learned potential and then loosely by DFT, which in a few left the potential's cell as it was.", "In our tests the cohesive energies of 22 transition metals missed by 0.4 eV per atom on average, and a compound carries its elements' errors in proportion.", "The states at the Fermi level are averaged over about 0.1 eV.", "A label such as Mg1 counts that element's sites, in the structure's order.", "The formation energy is relative to hcp Mg, ferromagnetic fcc Ni and diamond Si.", "Our list of phases has no other structure of this formula, so none was compared."], "values": {"formation_energy_eV_per_atom": -0.419, "energy_above_hull_meV_per_atom": 47, "cohesive_energy_eV_per_atom": 4.45, "band_gap_eV": 0.0, "states_at_fermi_level_per_eV_per_atom": 0.5, "unenhanced_sommerfeld_coefficient_mJ_per_K2_per_mol_of_atoms": 1.17, "density_g_per_cm3": 5.17, "volume_Å3_per_atom": 12.97, "magnetic_order": "none", "dimensions_of_bonding": 3, "is_polar": false, "nearest_neighbours_Å": {"Ni–Si": 2.28, "Mg–Ni": 2.61}, "neighbours": {"Mg1": "4 Ni (2 at 2.73 and 2 at 2.86 Å) and 6 Si (2 at 2.77 and 4 at 2.78 Å)", "Mg2": "8 Ni at 2.61 to 2.83 Å and 6 Si (2 at 2.71, 2 at 2.79 and 2 at 2.97 Å) [1 more Si at 3.13 Å]", "Ni1": "4 Si (2 at 2.31 and 2 at 2.35 Å), 4 Ni at 2.68 Å and 4 Mg (2 at 2.83 and 2 at 2.86 Å)", "Ni2": "6 Si (4 at 2.39 and 2 at 2.60 Å), 2 Ni at 2.58 Å and 2 Mg at 2.61 Å", "Ni3": "4 Si (2 at 2.28, 1 at 2.34 and 1 at 2.39 Å), 4 Mg (1 at 2.68, 2 at 2.71 and 1 at 2.73 Å) and 2 Ni at 2.68 Å", "Ni4": "4 Si (2 at 2.28 and 2 at 2.31 Å), 3 Ni (1 at 2.58 and 2 at 2.70 Å) and 3 Mg (1 at 2.72 and 2 at 2.79 Å)", "Si1": "6 Ni (2 at 2.35, 2 at 2.39 and 2 at 2.60 Å), 2 Si at 2.60 Å and 4 Mg at 2.97 Å [1 more Mg at 3.47 Å]", "Si2": "5 Ni (2 at 2.28, 1 at 2.31 and 2 at 2.39 Å), 2 Si at 2.60 and 2.70 Å and 3 Mg (1 at 2.77 and 2 at 2.79 Å) [1 more Mg at 3.26 Å]", "Si3": "5 Ni (2 at 2.28, 2 at 2.31 and 1 at 2.34 Å) and 4 Mg (2 at 2.71 and 2 at 2.78 Å) [1 more Mg at 3.13 Å]"}, "shortest_distances_of_other_pairs_Å": {"Mg–Mg": 3.6}, "lowest_mixture_of_other_formulas": [{"formula": "MgNiSi", "space_group": "Pnma", "share_of_atoms": 0.5, "formation_energy_eV_per_atom": -0.431, "structure_is_by_analogy": true}, {"formula": "NiSi", "space_group": "Pnma", "share_of_atoms": 0.27, "formation_energy_eV_per_atom": -0.475, "structure_is_from": "the Materials Project"}, {"formula": "Mg6Ni16Si7", "space_group": "Fm-3m", "share_of_atoms": 0.23, "formation_energy_eV_per_atom": -0.534, "structure_is_from": "the Materials Project"}], "energy_above_that_mixture_meV_per_atom": 47}, "structure": {"origin_choice": 2, "cell": {"a": 3.839, "b": 11.654, "c": 8.116}, "sites": [["Mg", "2a", 0.25, 0.25, 0.2344], ["Mg", "4e", 0.25, 0.5589, 0.2418], ["Ni", "2b", 0.25, 0.75, 0.0263], ["Ni", "2b", 0.25, 0.75, 0.4099], ["Ni", "4e", 0.25, 0.0895, 0.9899], ["Ni", "4e", 0.25, 0.5614, 0.5772], ["Si", "2a", 0.25, 0.25, 0.8068], ["Si", "4e", 0.25, 0.1342, 0.5327], ["Si", "4e", 0.25, 0.5895, 0.8585]], "relaxed_in": "r²SCAN", "before_relaxation": {"source": "a calculated one from the Alexandria database", "space_group": "Pmmn", "origin_choice": 2, "cell": {"a": 3.882, "b": 11.754, "c": 8.174}, "sites": [["Mg", "2a", 0.25, 0.25, 0.2325], ["Mg", "4e", 0.25, 0.557, 0.2432], ["Ni", "2b", 0.25, 0.75, 0.031], ["Ni", "2b", 0.25, 0.75, 0.4069], ["Ni", "4e", 0.25, 0.0904, 0.9883], ["Ni", "4e", 0.25, 0.5617, 0.5793], ["Si", "2a", 0.25, 0.25, 0.8046], ["Si", "4e", 0.25, 0.1344, 0.5298], ["Si", "4e", 0.25, 0.5904, 0.8603]]}}, "notes_on_the_results": {"notes": ["No lower state came from starting with parallel or opposed spins."]}, "run_times": {"relaxation_and_ground_state": ["The learned potential PET-OMat, first guess at the structure, which DFT may not use (28 atoms): 7 s on 4 vCPUs (Intel Xeon).", "r²SCAN single point (28 atoms, 24 k-points, spin-polarised): 47 s on 4 vCPUs (Intel Xeon).", "r²SCAN single point, 14 runs: from 12 s (28 atoms, 120 k-points, light settings) to 1.8 min (28 atoms, 135 k-points, spin-polarised, light settings) on 16 vCPUs (Intel Xeon), summing to 9.8 min.", "r²SCAN relaxation (28 atoms, 120 k-points, 7 steps): 36 s on 16 vCPUs (Intel Xeon).", "r²SCAN single point with band energies (28 atoms, 120 k-points, bands at 120 k-points): 67 s on 16 vCPUs (Intel Xeon).", "Together these used 3.1 vCPU-hours."]}}